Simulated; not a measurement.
{"formula": "MgTi2Si4O12", "space_group": "P1", "property": "relaxed structure and formation energy", "method": {"name": "r²SCAN+U (U = 1.4 eV on Ti)", "program": "dft", "known_error": "On oxides and halides with a U in our tests, it missed measured formation enthalpies by 0.03 eV per atom and volumes by 1% on average. Its competing phases and elements may have used any of our builds. Put on one zero, their energies agreed within 0.13 meV per atom in nine of ten, but about one magnetic run in fifty ended in another state."}, "notes": ["A learned potential took the relaxation's first steps, and DFT finished it. No distortion of lower symmetry was looked for, except any that an order of spins or orbitals brings, so the crystal may be unstable against one.", "The hull is built from a list of measured and predicted phases of these elements, in the same method. Most of those were relaxed by a learned potential and then loosely by DFT, which in a few left the potential's cell as it was.", "The energies of the metals with a U, and of O₂, F₂ and Cl₂, each have a shift that is fitted to measured formation enthalpies.", "A label such as Ti1 counts that element's sites, in the structure's order.", "The formation energy is relative to hcp Mg, Ti's fitted energy, diamond Si and O₂'s fitted energy.", "Its gap is called direct or indirect in the zone of the magnetic cell, which is twice as large as the crystal's primitive cell and folds its bands.", "In our tests on six oxides and oxyhalides of Ti or V with one d electron, the gap in r²SCAN with a U was 0.1 to 0.7 eV too narrow in three, but about 0.8 too wide in the three whose measured gaps are only 0.1 to 0.2 eV.", "r²SCAN+U can choose the wrong magnetic order, or give one to a crystal that really has none.", "A U can give moments to a compound with one d electron that really has none, as it does the metal SrVO₃, and VO₂, whose ions really pair.", "With a U, an order of the d orbitals can distort a crystal far more than it really does."], "caution": "Some of these results are doubtful; see the notes after them.", "structure": {"cell": {"a": 5.335, "b": 6.543, "c": 6.618, "alpha": 83.4, "beta": 74.75, "gamma": 74.98}, "sites": [["Mg", "1a", 0, 0, 0], ["Ti", "1a", 0.0081, 0.3862, 0.6228], ["Ti", "1a", 0.4992, 0.1898, 0.8127], ["Si", "1a", 0.0257, 0.894, 0.5185], ["Si", "1a", 0.4766, 0.6588, 0.9368], ["Si", "1a", 0.5221, 0.0667, 0.3397], ["Si", "1a", 0.9707, 0.48, 0.1162], ["O", "1a", 0.0331, 0.6654, 0.632], ["O", "1a", 0.0885, 0.3009, 0.9365], ["O", "1a", 0.1661, 0.6496, 0.0622], ["O", "1a", 0.3161, 0.9138, 0.3752], ["O", "1a", 0.4039, 0.2326, 0.5248], ["O", "1a", 0.4093, 0.9053, 0.8561], ["O", "1a", 0.59, 0.4745, 0.7694], ["O", "1a", 0.5973, 0.1424, 0.0953], ["O", "1a", 0.6829, 0.6232, 0.0863], ["O", "1a", 0.8284, 0.9388, 0.3566], ["O", "1a", 0.9148, 0.0719, 0.6987], ["O", "1a", 0.9622, 0.3699, 0.341]], "relaxed_in": "r²SCAN+U (U = 1.4 eV on Ti)", "before_relaxation": {"source": "a calculated one from the Materials Project", "space_group": "C2", "cell": {"a": 9.948, "b": 8.784, "c": 5.356, "beta": 110.32}, "sites": [["Mg", "2a", 0, 0, 0], ["Ti", "2a", 0, 0.3778, 0], ["Ti", "2b", 0, 0.1962, 0.5], ["Si", "4c", 0.2025, 0.6856, 0.9721], ["Si", "4c", 0.2022, 0.8666, 0.4787], ["O", "4c", 0.1185, 0.0289, 0.4073], ["O", "4c", 0.1191, 0.1822, 0.9163], ["O", "4c", 0.1224, 0.3576, 0.4045], ["O", "4c", 0.1387, 0.5177, 0.9615], ["O", "4c", 0.1441, 0.7712, 0.6832], ["O", "4c", 0.1464, 0.7967, 0.1686]]}}, "values": {"formation_energy_eV_per_atom": -3.12, "energy_above_hull_meV_per_atom": 27, "band_gap_eV": 1.57, "gap_is_direct": true, "least_direct_gap_eV": 1.57, "density_g_per_cm3": 3.28, "volume_Å3_per_atom": 11.32, "magnetic_order": "antiferromagnetic", "kind_of_order_is_decided_in_this_method": true, "net_moment_μB_per_formula_unit": 0.0, "dimensions_of_bonding": 3, "is_polar": true, "nearest_neighbours_Å": {"Si–O": 1.57, "Ti–O": 1.87, "Mg–O": 2.07}, "neighbours": {"Mg": "6 O at 2.07 to 2.32 Å", "Ti1 and Ti2": "6 O at 1.87 to 2.21 Å [TiO₆ octahedron, uneven bonds, angles 77 to 105°]", "Si1, Si2, Si3 and Si4": "4 O at 1.57 to 1.66 Å [SiO₄ tetrahedron, angles 97 to 122°]", "O1 and O12": "1 Si at 1.57 to 1.59 Å and 1 Ti at 1.87 to 1.96 Å (Si–O–Ti 147 to 148°)", "O2 and O11": "1 Si at 1.65 Å, 2 Ti at 2.09 to 2.21 Å and 1 Mg at 2.11 to 2.13 Å", "O3 and O10": "2 Si at 1.64 to 1.66 Å (139 to 141° apart) and 1 Mg at 2.27 to 2.32 Å", "O4 and O9": "2 Si at 1.62 to 1.63 Å (140 to 142° apart)", "O5 and O7": "1 Si at 1.62 Å and 2 Ti at 2.01 to 2.14 Å", "O6 and O8": "1 Si at 1.61 to 1.62 Å, 1 Ti at 2.01 to 2.04 Å and 1 Mg at 2.07 to 2.10 Å"}, "shortest_distances_of_other_pairs_Å": {"Mg–Si": 2.89, "Si–Si": 3.05, "Ti–Ti": 3.12, "Mg–Ti": 3.13, "Ti–Si": 3.23}, "lowest_mixture_of_other_formulas": [{"formula": "Ti2SiO5", "space_group": "I4_1/amd", "share_of_atoms": 0.421, "formation_energy_eV_per_atom": -3.162, "structure_is_from": "our own calculations"}, {"formula": "SiO2", "space_group": "P3_221", "share_of_atoms": 0.316, "formation_energy_eV_per_atom": -3.12, "structure_is_from": "the Materials Project"}, {"formula": "MgSiO3", "space_group": "P2_1/c", "share_of_atoms": 0.263, "formation_energy_eV_per_atom": -3.158, "structure_is_from": "the Materials Project"}], "energy_above_that_mixture_meV_per_atom": 27}, "notes_on_the_results": {"notes": ["The crystal's relaxation began in space group C2 with 19 atoms in the primitive cell, and didn't keep that symmetry.", "Through its 6 O, Mg shares edges with 3 Ti and 2 Si, and corners with 4 Si. Through its 6 O, Ti1 shares edges with 1 Mg and 2 Ti, and corners with 6 Si. Through its 6 O, Ti2 shares edges with 2 Mg and 2 Ti, and corners with 6 Si. Through their 4 O, Si1 and Si4 each share corners with 2 Mg, 3 Ti and 2 Si (Si–O–Si 139 to 142°). Through their 4 O, Si2 and Si3 each share an edge with 1 Mg, and corners with 3 Ti and 2 Si (Si–O–Si 139 to 142°).", "Another structure of this formula, one from the Materials Project in space group C2, lies 1 meV per atom above the crystal, which counts as a tie, and has nearly the same volume.", "Occupations of the d shells' natural orbitals, out of 1 for each spin, with U = 1.4 eV on Ti: Ti1, majority 0.97, 0.22, 0.19, 0.11 × 2 and minority 0.20, 0.18, 0.10 × 2, 0.07; Ti2, majority 0.99, 0.23, 0.19, 0.11, 0.09 and minority 0.21, 0.19, 0.10, 0.09, 0.06.", "The electrons with a U may settle in several states, and this is the lowest that a search found in this cell. The orbitals with a U have less symmetry than the starting structure, and the atoms were free to follow."]}, "run_times": {"relaxation_and_ground_state": ["The learned potential PET-MAD, first guess at the structure, which DFT may not use (19 atoms): 13 s on 4 vCPUs (AMD EPYC).", "r²SCAN+U single point, 8 runs (19 atoms): from 14 s (48 k-points, light settings) to 34 s (64 k-points, spin-polarised, light settings) on 4 vCPUs (AMD EPYC), summing to 3.6 min.", "r²SCAN+U single point, 18 runs (spin-polarised): from 12 s (38 atoms, 18 k-points, light settings) to 89 s (38 atoms, 120 k-points) on 16 vCPUs (AMD EPYC), summing to 8.0 min.", "r²SCAN+U search for the lowest filling of the orbitals, 3 runs (spin-polarised, light settings): from 52 s (38 atoms, 8 k-points) to 4.5 min (19 atoms, 12 k-points) on 4 vCPUs (AMD EPYC), summing to 7.5 min.", "r²SCAN+U relaxation, 3 runs (spin-polarised): from 22 s (19 atoms, 48 k-points, 7 steps) to 5.7 min (38 atoms, 120 k-points, 16 steps) on 16 vCPUs (AMD EPYC), summing to 7.0 min.", "r²SCAN+U single point with band energies, 2 runs (38 atoms, 120 k-points, spin-polarised): 70 s (bands at 30 k-points) and 2.3 min (bands at 106 k-points) on 16 vCPUs (AMD EPYC).", "Together these used 5.7 vCPU-hours."]}}